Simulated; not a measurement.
{"subject": "Diffusion of one Cl adatom on bare AlN(10-10)", "series": ["Adatoms on bare AlN(10-10), in which the adatom changes", "Cl adatoms on bare faces of compounds and semiconductors, in which the substrate changes"], "substrate": "The cell has Al₄₈N₄₈ and one adatom, in 10.56 × 9.95 Å at 118°, and is 24.4 Å high. The slab was cut from the bulk crystal, with 4 bilayers and a bare, relaxed back. The lowest 2 are held. Its lattice constants are r²SCAN+rVV10's. The clean slab was relaxed in each semilocal method, also from one random shake, which found nothing lower by over 0.02 eV.", "method": {"r²SCAN+rVV10": "Plane-wave PAW in the DFT code, with a cutoff of 510 eV (the middle of a smooth one), 2 × 2 k-points centred on Γ, Gaussian smearing of 0.01 eV extrapolated to zero, and a dipole correction. Spin is collinear, with a free moment. Each site and saddle is converged to 0.03 eV/Å on DFT's own forces, and each saddle's DFT curvature along its path is negative or nearly zero, unless a doubt says otherwise. Forces had an SCF tolerance of 1e-6 eV an atom, which is looser than the default. Each energy had the default, and the program's search for lower electronic states.", "rev-vdW-DF2": "Converged in the same way in the same cell, with a cutoff of 510 eV. Its points began at r²SCAN+rVV10's, and it had no search of its own for other sites or paths.", "PBEsol": "Converged in the same way in the same cell, with a cutoff of 510 eV. Its points began at r²SCAN+rVV10's, and it had no search of its own for other sites or paths.", "HSE06+D3(BJ)": "Single points on r²SCAN+rVV10's structures, at 510 eV, with the search for lower electronic states. D3 has its published weights, under which its coefficients can jump along a path, so the barriers are HSE06's without it. Only each route's highest saddle was repeated.", "search": "The learned potential PET-MAD-S v1.6.0, corrected to this case's 65 r²SCAN+rVV10 points, proposed the structures. From 14 unlike places it found 2 sites and traced 4 paths between sites. Exchange with the surface's atoms isn't covered. Every energy here is DFT's, but which sites a saddle joins, and the stability of each point in other directions, rest on that corrected potential. Routes that stop at a minimum beneath the surface weren't sought.", "left_out": "The energies have no zero-point or thermal part, and no spin–orbit coupling. The cell is neutral, and the surface has no defects but those named."}, "known_errors": ["Against 87 measured barriers on flat faces, mostly of metals, r²SCAN+rVV10's median error is 26% (0.08 eV), more often too high than too low, which misses our mark of 20%. Between cases that share an adatom or a substrate and differ by over 0.1 eV, it has the right order in 169 of 186 pairs, with a mean error of 47% of the mean difference. The measurements have errors too, and those of different laboratories sometimes differ severalfold. Only 9 of them aren't on metals (Ge(001), Si(001), TiO2(110), graphene), and there the median error is 31% (0.09 eV), or 26% in PBEsol.", "Against 26 measured adsorption energies of metal atoms, nearly all on metals, r²SCAN+rVV10's median error is 26% (0.53 eV; always guessing the measured median gives 15%), and it binds too strongly in 21. That misses our mark of 10%.", "A harder search from other starts, begun on another potential, was made for 19 random cases of this sort (4 slower ones, on the less symmetric faces above all, had not ended, and may do worse). It changed 1 of 18 barriers by over 0.03 eV (+0.12 eV), and 3 more had a value in only one of the searches. Rearranged structures are only met by chance, and it met one over 0.1 eV below the usual search's lowest in 4 of those cases. In one its lowest site was 0.1 eV (3%) lower.", "Thicker or wider slabs of this sort weren't tried with an adatom."], "meanings": "An adsorption energy is from the clean slab and the free atom, and is negative where the atom binds. A barrier for hopping is the highest saddle on the lowest route that was found from the adatom's lowest site to a copy of it, less that site's energy. A structure counts as rearranged, and not as a site, if an atom of the slab has left its place, or if the adatom lies over 2 Å below where it would touch the slab from above (by covalent radii).", "energies_eV": {"barrier for hopping, in any other direction": {"r²SCAN+rVV10": 1.741, "rev-vdW-DF2": 1.502, "PBEsol": 1.505, "HSE06": 1.758}, "adsorption energy": {"r²SCAN+rVV10": -3.263, "rev-vdW-DF2": -3.012, "PBEsol": -2.997, "HSE06+D3(BJ)": -3.181}}, "not_found": ["r²SCAN+rVV10 has no barrier for hopping in the easiest direction, as it didn't converge on a saddle at the top of the path."], "agreement_between_methods": ["The adsorption energy spans 0.266 eV among these 4 methods, or 9% of their mean size.", "They agree on the sign of each energy that more than one of them gives."], "rates_per_second": {"about": "At 25, 100, 250 and 400 °C, for crossing one copy of that saddle from the site that its barrier counts from, by transition-state theory with no tunnelling or recrossing. Every method takes r²SCAN+rVV10's prefactors, which treat the adatom alone, on a held slab, as a quantum harmonic oscillator. The prefactors haven't been checked against measurements, and an error of 0.1 eV in a barrier changes a rate 49-fold at 25 °C and 5.6-fold at 400 °C.", "hopping, in any other direction": {"prefactor": "6.1e12, 5.9e12, 5.8e12, 5.7e12 (from vibrations of 2.0, 2.6 and 9.9 THz at the site, and 1.6 and 5.7 THz across the saddle)", "r²SCAN+rVV10": "2.3e-17, 1.8e-11, 9.8e-5, 5.3e-1", "rev-vdW-DF2": "2.5e-13, 3.1e-8, 2.0e-2, 3.3e1", "PBEsol": "2.2e-13, 2.8e-8, 1.8e-2, 3.1e1", "HSE06": "1.2e-17, 1.1e-11, 6.7e-5, 3.9e-1", "fastest_over_slowest": "2.1e4, 2.9e3, 2.9e2, 83"}}, "routes_in_r²SCAN+rVV10": {"barrier for hopping, in any other direction": "The route runs across [1-210]. On the corrected potential the route has 2 moves, of 1.5 and 3.6 Å, and advances by (2.3, -4.4) Å."}, "sites_and_saddles_in_r²SCAN+rVV10": {"lowest site": {"nearest_neighbours_A": "1 Al at 2.13", "height_over_the_clean_slab's_outermost_atom_A": 2.19, "most_displaced_atom_of_the_slab": "Al, by 0.31 Å", "adatom's_Bader_charge_e": -0.83, "adatom's_Hirshfeld_moment_muB": 0.04, "cell's_moment_muB": 1.0, "highest_filled_and_lowest_empty_level_at_the_sampled_k_points_from_the_vacuum_eV": {"r²SCAN+rVV10": [-6.36, -5.29], "HSE06+D3(BJ)": [-6.88, -4.84]}, "atoms_around_the_adatom_A": "Cl 0.00 0.00 0.00; Al -0.10 0.18 -2.12; N -0.97 1.82 -2.41; N 1.53 0.41 -3.03; N -1.19 -1.04 -3.03; N 1.34 -2.51 -2.23; Al 2.55 1.77 -2.36; Al -2.89 -1.14 -2.36; Al 2.43 -1.25 -2.96; Al -0.32 -2.72 -2.96"}, "saddle of the hop in another direction": {"energy_over_the_lowest_site_eV": 1.741, "nearest_neighbours_A": "1 N at 2.44, 1 Al at 3.14, 2 Al at 3.40, 1 Al at 3.67", "height_over_the_clean_slab's_outermost_atom_A": 2.15, "most_displaced_atom_of_the_slab": "N, by 0.27 Å", "adatom's_Bader_charge_e": -0.53, "adatom's_Hirshfeld_moment_muB": 0.42, "cell's_moment_muB": 1.0, "highest_filled_and_lowest_empty_level_at_the_sampled_k_points_from_the_vacuum_eV": {"r²SCAN+rVV10": [-6.04, -4.29], "HSE06+D3(BJ)": [-6.61, -3.89]}, "adatom's_rough_share_of_the_motion_along_the_path": 0.87, "atoms_around_the_adatom_A": "Cl 0.00 0.00 0.00; N 0.17 -0.31 -2.42; Al 1.00 -1.88 -2.30; Al 1.29 1.01 -2.98; Al -1.56 -0.51 -2.98; Al -1.35 2.53 -2.29; N 2.90 1.17 -2.17; N -2.59 -1.76 -2.17; N 0.35 2.64 -2.99; N -2.39 1.17 -2.99"}}, "clean_surface": {"band_edges_on_a_Γ_centred_2x2_mesh_from_the_vacuum_eV": {"r²SCAN+rVV10": [-5.83, -2.68], "HSE06+D3(BJ)": [-6.3, -2.43]}, "the_same_at_the_k_points_of_the_adatom's_runs,_which_can_miss_the_edges": {"r²SCAN+rVV10": [-5.83, -2.68], "HSE06+D3(BJ)": [-6.3, -2.43]}}, "free_atom": {"moment_muB": {"r²SCAN+rVV10": 1.0, "rev-vdW-DF2": 1.0, "PBEsol": 1.0, "HSE06+D3(BJ)": 1.0}}, "run_times": ["r²SCAN+rVV10 relaxation of a clean slab (96 atoms): 56 s on 16 vCPUs (AMD EPYC).", "search for sites and paths on the learned potential PET-MAD-S v1.6.0 (97 atoms): 152 s on 8 vCPUs (AMD EPYC).", "r²SCAN+rVV10 single points that steer the search in the DFT code, 8 runs (97 atoms): 49 to 113 s each on 16 vCPUs (AMD EPYC, AMD EPYC 9755, Intel Xeon, Intel Xeon 6975P-C).", "search for sites and paths on the learned potential PET-MAD-S v1.6.0, corrected to the DFT points so far, 5 runs (97 atoms): 372 to 1,385 s each on 8 vCPUs (AMD EPYC).", "r²SCAN+rVV10 points that settle a minimum, and its search for lower states, in the DFT code (97 atoms): 435 s on 16 vCPUs (AMD EPYC).", "r²SCAN+rVV10 points that settle a saddle, and its search for lower states, in the DFT code, 4 runs (97 atoms): 340 to 2,743 s each on 16 vCPUs (AMD EPYC, AMD EPYC 9755, Intel Xeon 6975P-C).", "r²SCAN+rVV10 single point of a clean slab, with the search for lower states, in the DFT code (96 atoms): 42 s on 16 vCPUs (AMD EPYC).", "r²SCAN+rVV10 states of a free atom in the DFT code (1 atoms): 708 s on 8 vCPUs (Intel Xeon).", "r²SCAN+rVV10 single point of a clean slab, for its band edges, in the DFT code (96 atoms): 10 s on one H200.", "r²SCAN+rVV10 single points for the adatom's vibrations in the DFT code, 2 runs (97 atoms): 102 to 109 s each on 16 vCPUs (AMD EPYC).", "rev-vdW-DF2 relaxation of a clean slab, 2 runs (96 atoms): 24 to 69 s each on 16 vCPUs (AMD EPYC).", "rev-vdW-DF2 single point of a clean slab, with the search for lower states, in the DFT code (96 atoms): 47 s on 16 vCPUs (AMD EPYC).", "rev-vdW-DF2 states of a free atom in the DFT code (1 atoms): 149 s on 8 vCPUs (AMD EPYC).", "rev-vdW-DF2 points that settle a minimum, and its search for lower states, in the DFT code (97 atoms): 187 s on 16 vCPUs (Intel Xeon).", "rev-vdW-DF2 points that settle a saddle, and its search for lower states, in the DFT code (97 atoms): 149 s on 16 vCPUs (AMD EPYC).", "PBEsol relaxation of a clean slab, 2 runs (96 atoms): 17 to 50 s each on 16 vCPUs (AMD EPYC).", "PBEsol single point of a clean slab, with the search for lower states, in the DFT code (96 atoms): 44 s on 16 vCPUs (AMD EPYC).", "PBEsol states of a free atom in the DFT code (1 atoms): 95 s on 8 vCPUs (Intel Xeon).", "PBEsol points that settle a minimum, and its search for lower states, in the DFT code (97 atoms): 83 s on 16 vCPUs (AMD EPYC).", "PBEsol points that settle a saddle, and its search for lower states, in the DFT code (97 atoms): 209 s on 16 vCPUs (Intel Xeon).", "HSE06+D3(BJ) single point of a clean slab, with the search for lower states, in the DFT code (96 atoms): 28 s on one H100.", "HSE06+D3(BJ) states of a free atom in the DFT code (1 atoms): 145 s on 8 vCPUs (Intel Xeon).", "HSE06+D3(BJ) single point of a clean slab, for its band edges, in the DFT code (96 atoms): 8 s on one H100.", "HSE06+D3(BJ) single points, with the search for lower states, in the DFT code (97 atoms): 54 s on one H100."]}